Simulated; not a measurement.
{"formula": "Li4RhGeO6", "space_group": "C2", "property": "magnetic ground state among collinear orders", "method": {"name": "r²SCAN", "program": "dft", "known_error": "On insulators without a U in our tests, it told rightly whether a magnet has a net moment or is an antiferromagnet in 124 of 135, missed measured ordered moments by 0.4 μB on average, and gave an order to 9 of 22 that really have none. Its competing phases and elements may have used any of our builds. Put on one zero, their energies agreed within 0.13 meV per atom in nine of ten, but about one magnetic run in fifty ended in another state."}, "notes": ["The moments are spins alone, and a site's is that within a sphere whose radius is about 0.4 of its atom's shortest bond. That holds only a third to three quarters of a 4d or 5d ion's spin.", "A label such as O2 counts that element's sites, in the structure's order."], "caution": "Some of these results are doubtful; see the notes after them.", "structure": {"cell": {"a": 5.076, "b": 8.671, "c": 5.055, "beta": 110.15}, "sites": [["Li", "2a", 0, 0, 0], ["Li", "2a", 0, 0.3198, 0], ["Li", "2a", 0, 0.6478, 0], ["Li", "2b", 0, 0.1517, 0.5], ["Rh", "2b", 0, 0.485, 0.5], ["Ge", "2b", 0, 0.8233, 0.5], ["O", "4c", 0.2224, 0.6622, 0.7273], ["O", "4c", 0.2364, 0.8315, 0.2748], ["O", "4c", 0.2415, 0.9744, 0.7302]], "relaxed_in": "r²SCAN", "starting_structure": "a calculated one from the Open Quantum Materials Database"}, "values": {"magnetic_order": "antiferromagnetic", "kind_of_order_is_decided_in_this_method": false, "net_moment_μB_per_formula_unit": 0.0, "site_moments_μB": {"Rh": [0.52, -0.52], "O2": [0.12, -0.12]}, "list_of_orders": [{"order": "the ground state's order (spins opposed in none of the Rh–Rh pairs at 5.02 Å, all at 5.06 Å and none at 5.08 Å)", "energy_meV_per_magnetic_atom": -0.8}, {"order": "parallel spins", "energy_meV_per_magnetic_atom": 0}, {"order": "spins opposed in half of the Rh–Rh pairs at 5.02 Å, none at 5.06 Å and all at 5.08 Å", "energy_meV_per_magnetic_atom": 4.8}, {"order": "spins opposed in half of the Rh–Rh pairs at 5.02 Å, all at 5.06 Å and all at 5.08 Å", "energy_meV_per_magnetic_atom": 6.1}, {"order": "spins opposed in all of the Rh–Rh pairs at 5.02 Å, all at 5.06 Å and none at 5.08 Å", "energy_meV_per_magnetic_atom": 10.1}]}, "ground_state": {"method": "r²SCAN", "program": "dft", "energy_above_hull_meV_per_atom": 2}, "notes_on_the_results": {"notes": ["By their coarse meshes of k-points, the list's energies can be several meV off.", "The magnetic order is undecided, since the lowest states are too close to rank with confidence. One of them has a net moment of 1.0 μB per formula unit, and the values are for another. Spins are parallel out to 5.02 Å, and opposed in all of the Rh–Rh pairs at 5.06 Å and in none at 5.08 Å. The spins form alternating (001) layers, 4.7 Å apart.", "This is the lowest state found from eight collinear starts. The list's distances and energies, per Rh, are from rougher runs with fewer k-points, on the structure relaxed from parallel spins. With the full k-points, and relaxed only where that promised a gain, this state lies 0.8 meV per Rh below parallel spins. Relaxing this order promised next to no gain, so its structure is the one to which the parallel start relaxed. The gap depends on the order: in r²SCAN and on the same k-points, another state, with a net moment of 1.0 μB per formula unit, has no gap. The list leaves out further states, from +7.9 up.", "Without a U, the gap in r²SCAN of a compound with moments on an open d shell can be several times too narrow.", "The ground state leaves out spin–orbit coupling, which is strong on Rh, and can change or remove the moments, and with them the order and any gap."]}}